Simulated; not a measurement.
{"what": "The passage of one W atom through graphene with a divacancy whose 4 rim atoms each carry one H.", "series": ["Metals through graphene with a divacancy whose 4 rim atoms each carry one H (the metal changes)", "W through openings in graphene (the opening changes)"], "method": "Plane-wave PAW DFT in our DFT code, with a smooth cutoff about 510 eV, Gaussian smearing of 0.05 eV, a dipole correction and a search for lower electronic states at each minimum and top. Structures, and every value that names no other method, are from r²SCAN+rVV10 on a shifted 2×2 k-mesh, at its own lattice constant. The values of HSE06+rVV10, rev-vdW-DF2, RPBE are single points at those structures, and not their own minima or saddles. HSE06's rVV10 has our DFT code's own fitted damping. RPBE has no dispersion. Each value under energies includes the change that r²SCAN+rVV10 gave on a shifted 4×4 k-mesh. The periodic cell is neutral, with one guest, and the sheet free-standing, with no substrate, metal film or field. Energies are static, with no zero-point or thermal terms, and with collinear spin and no spin–orbit coupling.", "search": "The learned potential PET-MAD-S 1.6 proposed the structures: it dropped the atom on up to ten spots of each face (or of one, where they're alike) and put it at 16 random places in the sheet, all within 2.5 Å of the defect's middle, and relaxed 1 way through, of which 1 had its minima relaxed in DFT. The minima and tops given here were then relaxed in r²SCAN+rVV10, with every atom free and the cell fixed, the tops by a climbing elastic band. The atom was also dropped into the widest channel in r²SCAN+rVV10 itself. The path is the lowest over all those hops, which may be joined through copies by symmetry. Hops that looked far lower than the highest weren't climbed. No path was tried on which the atom stays behind in place of one of the sheet's, so a lower route may exist.", "lab_check": "The barriers are unchecked, as we found no measured one for a metal's passage through a known opening. Against related measurements, mostly on supported sheets or bulk crystals, r²SCAN+rVV10 missed two of our marks. Taking a top under the free atom's energy plus 0.3 eV as passable, it gave 4 of 5 reported outcomes (3 of them inferred with DFT's help), but not the only one that was blocked, Au at bilayer silica. For K on graphene it gave a binding 46% (0.46 eV) stronger, and a height just over 7% lower, than those on graphite, against marks of 25% and 7%. It met our marks on 6 bond lengths in graphene's holes (1.2% off on average; 4 are EXAFS fits of N-doped carbon powders) and on adatoms' sites and magnetism (5 of 6 right, but not Co's site).", "known_errors": "The search can miss a lower path or minimum. A second one, with other random starts and twice the effort, moved 5 of 58 random cases' barriers by over 0.1 eV: one down by 0.4 eV (53%), and four up by 8 to 14%. Another learned potential led DFT to a barrier over 0.1 eV lower in 2 of 27 (by 4 to 5%), and to such a deeper minimum in 1 of 28 (by 7% of its binding). Cells about twice as large moved 10 barriers by 0.05 eV on average (1.5% of their mean, but 45% of the smallest), and their binding energies by up to 7%, though the cases that depend most on the k-mesh weren't among them. In 4 cases VASP, on the same structures, differed by up to 0.02 eV in the barrier (at most 8%) and up to 0.13 eV in the binding energy (29% of that one).", "definitions": "A minimum counts if the guest has pulled none of the sheet's atoms from its place and lies within 3.3 Å of the defect's axis, or else only where no other was found. A landing is the lowest such one that an atom dropped from that side relaxed into, which can lie within the sheet, or at which the proposed paths stopped at over 0.5 Å from the middle on that side, if the way from there has the same top. A barrier is the path's top over that landing, so it leaves out the energy to get away again afterwards. The binding energy is the free atom's and the empty sheet's, less that of the deepest minimum that counts, which needn't lie on the path. A height is over the sheet's middle plane, as that lies about the atom. The solid metal is bcc W.", "empty_sheet": {"cell": "C70H4", "unstrained_lattice_constant_A": 2.455, "faces_are_alike": true, "widest_straight_channel_radius_to_the_nuclei_A": 1.35, "buckling_A": 1.16, "cell_moment_muB": {"r²SCAN+rVV10": 0.0, "HSE06+rVV10": 0.0, "rev-vdW-DF2": 0.0, "RPBE": 0.0}, "work_function_of_the_upper_face_eV": 4.27, "about": "This is the lowest form that was found from starts near the plain cut. One whose atoms have hopped to other sites could be lower.", "largest_move_as_the_opening_relaxed_A": 1.48}, "free_atom_moment_muB": {"r²SCAN+rVV10": 6.0, "HSE06+rVV10": 6.0, "rev-vdW-DF2": 6.0, "RPBE": 6.0}, "outcome": "A trap lies on the path, out of which the atom has to climb about 4.6 eV in r²SCAN+rVV10, more than the barrier from above. In r²SCAN+rVV10 the cell's moment is 4 μB at the upper landing and 2 at the top, so the barrier assumes that the spin changes freely on the way.", "energies": {"barrier_from_above_eV": {"r²SCAN+rVV10": 0.91, "HSE06+rVV10": 1.0, "rev-vdW-DF2": 0.68, "RPBE": 0.87}, "binding_energy_eV": {"r²SCAN+rVV10": 0.76, "HSE06+rVV10": 0.82, "rev-vdW-DF2": 1.0, "RPBE": 0.32}, "top_over_the_free_atom_eV": {"r²SCAN+rVV10": 0.15, "HSE06+rVV10": 0.18, "rev-vdW-DF2": -0.32, "RPBE": 0.55}, "deepest_minimum_over_the_solid_metal_eV": {"r²SCAN+rVV10": 7.6}, "top_over_the_solid_metal_eV": {"r²SCAN+rVV10": 8.51}, "deepest_minimum_over_an_adatom_on_the_perfect_sheet_eV": {"r²SCAN+rVV10": -0.17, "HSE06+rVV10": -0.27, "rev-vdW-DF2": -0.32, "RPBE": -0.27}, "top_over_an_adatom_on_the_perfect_sheet_eV": {"r²SCAN+rVV10": 0.74, "HSE06+rVV10": 0.73, "rev-vdW-DF2": 0.36, "RPBE": 0.6}}, "agreement": {"barrier_from_above": "The 4 functionals span 0.32 eV (35% of r²SCAN+rVV10's value), and agree on the sign.", "binding_energy": "The 4 functionals span 0.68 eV (89% of r²SCAN+rVV10's value), and agree on the sign.", "top_over_the_free_atom": "The 4 functionals span 0.87 eV (580% of r²SCAN+rVV10's value), and differ in sign."}, "landing_from_above": {"height_A": 2.04, "nearest_neighbours_A": {"C": [2.26, 2.26, 2.35, 2.35]}, "guest_hirshfeld_moment_muB": 3.81, "guest_bader_charge_e": 0.67, "largest_move_of_a_sheet_atom_A": 0.41, "cell_moment_muB": {"r²SCAN+rVV10": 4.0, "HSE06+rVV10": 4.0, "rev-vdW-DF2": 4.0, "RPBE": 4.0}, "work_function_of_the_upper_face_eV": 4.15}, "top_of_the_path": {"height_A": 1.93, "nearest_neighbours_A": {"H": [1.78], "C": [1.97, 2.28, 2.37, 2.5]}, "guest_hirshfeld_moment_muB": 1.85, "guest_bader_charge_e": 0.69, "largest_move_of_a_sheet_atom_A": 0.57, "cell_moment_muB": {"r²SCAN+rVV10": 2.0, "HSE06+rVV10": 2.0, "rev-vdW-DF2": 2.0, "RPBE": 2.0}, "work_function_of_the_upper_face_eV": 4.21, "energy_of_bending_the_sheet_alone_eV": 1.54}, "lower_minimum_with_an_atom_of_the_sheet_out_of_its_place": {"under_the_deepest_that_counts_eV": 3.72, "height_A": 0.91, "from_the_axis_A": 0.39, "nearest_neighbours_A": {"H": [1.68, 1.7], "C": [2.11, 2.11, 2.17, 2.17, 2.48, 2.48]}, "sheet_bonds_opened": ["C–H from 1.08 to 2.20 Å", "C–H from 1.08 to 3.32 Å"]}, "path": {"about": "From above to below, in r²SCAN+rVV10, without the finer mesh. Energies count from the landing from above, and the images' include the smearing's entropy.", "steps": [{"minimum_eV": 0.0, "height_A": 2.04, "nearest_neighbours_A": {"C": [2.26, 2.26, 2.35, 2.35]}}, {"hop": "climbed", "top_eV": 0.91, "images_height_A": [2.04, 1.93, 1.6, 1.64, 0.89, 1.42, 1.66, 0.91, 0.86], "images_eV": [0.0, 0.91, -1.18, -1.68, -3.64, -1.99, -1.44, -3.22, -3.42], "images_cell_moment_muB": [4.0, 2.0, 2.0, 0.0, 0.0, 0.0, 2.0, 0.0, 0.0], "its_dips_relaxed": [{"minimum_eV": -3.72, "height_A": 0.91, "nearest_neighbours_A": {"H": [1.68, 1.7], "C": [2.11, 2.11, 2.17, 2.17, 2.48, 2.48]}}]}, {"minimum_eV": -3.42, "height_A": 0.86, "nearest_neighbours_A": {"H": [1.7, 1.83], "C": [2.09, 2.12, 2.13, 2.15, 2.45, 2.47]}}, {"hop": "climbed", "top_eV": -0.6, "images_height_A": [0.86, 0.67, -0.0, -0.59, -0.81, -0.86], "images_eV": [-3.42, -2.26, -0.57, -1.72, -3.2, -3.42], "images_cell_moment_muB": [0, 0, 0, 0, 0, 0]}, {"minimum_eV": -3.42, "height_A": -0.86, "nearest_neighbours_A": {"H": [1.7, 1.83], "C": [2.09, 2.12, 2.13, 2.15, 2.45, 2.47]}}, {"hop": "a copy of another by symmetry", "top_eV": 0.91, "images_height_A": [-0.86, -0.91, -1.66, -1.42, -0.89, -1.64, -1.6, -1.93, -2.04], "images_eV": [-3.42, -3.22, -1.44, -1.99, -3.64, -1.68, -1.18, 0.91, 0.0], "images_cell_moment_muB": [0.0, 0.0, 2.0, 0.0, 0.0, 0.0, 2.0, 2.0, 4.0], "its_dips_relaxed": [{"minimum_eV": -3.72, "height_A": -0.91, "nearest_neighbours_A": {"H": [1.68, 1.7], "C": [2.11, 2.11, 2.17, 2.17, 2.48, 2.48]}}]}, {"minimum_eV": 0.0, "height_A": -2.04, "nearest_neighbours_A": {"C": [2.26, 2.26, 2.35, 2.35]}}], "crosses_this_far_from_the_axis_A": 0.2}, "structures": {"about": "Cartesian positions in Å, from r²SCAN+rVV10, of the guest and of 24 of the sheet's atoms about its way.", "cell": [[14.728, 0.0, 0.0], [-7.364, 12.755, 0.0], [0.0, 0.0, 14.0]], "empty": ["C -1.83 2.49 0.25", "C -0.61 1.87 0.58", "C -1.84 3.91 0.16", "C 0.61 -1.87 -0.58", "C 1.83 -2.49 -0.25", "C 1.92 0.40 0.58", "C 3.07 -0.34 0.25", "C 0.61 2.52 0.52", "C 1.87 1.79 0.52", "C -0.61 4.62 0.20", "C 0.62 3.92 0.30", "C 3.05 -1.76 0.00", "C 4.30 0.36 0.16", "C 3.08 2.50 0.30", "C 4.30 1.78 0.20", "C -3.07 0.34 -0.25", "C -1.92 -0.40 -0.58", "C -3.05 1.76 0.00", "C -1.87 -1.79 -0.52", "C -0.61 -2.52 -0.52", "H -1.04 0.14 -0.86", "H -0.64 0.83 0.86", "H 1.04 -0.14 0.86", "H 0.64 -0.83 -0.86"], "landing_from_above": ["W 0.80 1.38 2.35", "C -1.85 2.49 0.32", "C -0.59 1.83 0.63", "C -1.85 3.90 0.27", "C 0.62 -1.89 -0.67", "C 1.82 -2.48 -0.26", "C 1.88 0.41 0.63", "C 3.08 -0.36 0.32", "C 0.64 2.52 0.30", "C 1.86 1.81 0.30", "C -0.61 4.62 0.25", "C 0.62 3.94 0.22", "C 3.05 -1.74 0.02", "C 4.30 0.35 0.26", "C 3.10 2.51 0.22", "C 4.31 1.78 0.24", "C -3.06 0.34 -0.26", "C -1.95 -0.40 -0.67", "C -3.03 1.77 0.02", "C -1.88 -1.80 -0.59", "C -0.61 -2.53 -0.59", "H -1.08 0.13 -1.04", "H -0.61 0.77 0.46", "H 0.97 -0.14 0.45", "H 0.65 -0.88 -1.04"], "top_of_the_path": ["W 0.63 0.88 2.21", "C -1.84 2.48 0.22", "C -0.59 1.82 0.53", "C -1.84 3.89 0.20", "C 0.62 -1.86 -0.55", "C 1.82 -2.48 -0.19", "C 1.94 0.42 0.81", "C 3.08 -0.37 0.37", "C 0.64 2.52 0.32", "C 1.87 1.83 0.42", "C -0.61 4.62 0.21", "C 0.63 3.93 0.23", "C 3.05 -1.75 0.08", "C 4.30 0.36 0.27", "C 3.10 2.52 0.29", "C 4.31 1.79 0.28", "C -3.07 0.34 -0.32", "C -1.95 -0.41 -0.71", "C -3.04 1.77 -0.06", "C -1.88 -1.79 -0.59", "C -0.61 -2.51 -0.55", "H -1.10 0.11 -1.12", "H -0.57 0.77 0.30", "H 0.90 -0.31 0.91", "H 0.66 -0.82 -0.85"]}, "run_times": ["relaxation with r²SCAN+rVV10 in our DFT code (2 atoms): 4 s on 8 vCPUs (AMD EPYC).", "starting structures, relaxed by the learned potential PET-MAD-S 1.6 (74 atoms): 76 s on 4 vCPUs (AMD EPYC).", "r²SCAN+rVV10 relaxations in our DFT code, with searches for lower electronic states, 15 runs (74 to 75 atoms): 94 to 690 s each on 16 vCPUs (AMD EPYC).", "a search for resting places and paths, by the learned potential PET-MAD-S 1.6 (75 atoms): 412 s on 8 vCPUs (AMD EPYC).", "r²SCAN+rVV10 climbing elastic band in our DFT code, with a search for lower electronic states at its top, 2 runs (75 atoms): 562 to 6,232 s each on 16 vCPUs (AMD EPYC).", "single points in our DFT code, with searches for lower electronic states, by r²SCAN+rVV10, rev-vdW-DF2, RPBE, 4 runs (1 to 75 atoms): 49 to 906 s each on 16 vCPUs (AMD EPYC).", "HSE06+rVV10 single point in our DFT code, started from r²SCAN+rVV10's, with searches for lower electronic states, 4 runs (1 to 75 atoms): 19 to 48 s each on one H200.", "single points in our DFT code, with searches for lower electronic states, by r²SCAN+rVV10 (74 atoms): 165 s on 16 vCPUs (Intel Xeon).", "r²SCAN+rVV10 relaxation of the solid metal in our DFT code (1 atoms): 9 s on 8 vCPUs (AMD EPYC)."]}